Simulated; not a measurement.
{"formula": "CaH2P4O12", "space_group": "P2_1/c", "property": "large polarons", "method": {"name": "r²SCAN, by Fröhlich's model and Feynman's solution of it, from the band masses, the Born charges and the vibrations at Γ", "program": "dft", "known_error": "In our tests on six simple semiconductors and halides, the electrons' coupling lay within 20% of the value that follows from measurements in five (listed by Devreese, arXiv:cond-mat/0004497) and was half of it in CuCl (whose measured phonon we took from memory), and holes, edges of d or f bands and compounds of Pb, Bi or Po weren't tested."}, "notes": ["Masses are in electron masses, at the polar phonons' energy from each band edge, and α is the Fröhlich coupling. The model leaves out short-range forces, which can trap a carrier whatever its α.", "The remaining notes are on the crystal's structure and ground state.", "The gap in r²SCAN is typically 20 to 30% too narrow, by our tests."], "structure": {"cell": {"a": 5.71, "b": 9.687, "c": 8.859, "beta": 92.49}, "sites": [["Ca", "2a", 0, 0, 0], ["H", "4e", 0.1937, 0.0434, 0.331], ["P", "4e", 0.288, 0.7126, 0.8022], ["P", "4e", 0.3862, 0.2222, 0.4382], ["O", "4e", 0.1385, 0.6931, 0.3858], ["O", "4e", 0.1776, 0.1286, 0.396], ["O", "4e", 0.1883, 0.5859, 0.7274], ["O", "4e", 0.3276, 0.1314, 0.9565], ["O", "4e", 0.4217, 0.6949, 0.1824], ["O", "4e", 0.4998, 0.6549, 0.9121]], "relaxed_in": "r²SCAN", "starting_structure": "a measured one from the Crystallography Open Database"}, "values": {"electron_frohlich_coupling": 2.49, "electron_polaron_binding_meV": 198, "electron_polaron_mass_m_e": 0.92, "hole_frohlich_coupling": 10.4, "hole_polaron_binding_meV": null, "hole_polaron_mass_m_e": null, "mean_longitudinal_polar_phonon_meV": 77}, "ground_state": {"method": "r²SCAN", "program": "dft", "energy_above_hull_meV_per_atom": 0, "magnetic_order": "none"}, "notes_on_the_results": {"notes": ["ε∞ is 2.33 and ε₀ is 5.13, and 1/ε∞ − 1/ε₀, as a mean over directions, is 0.233. The longitudinal polar modes that screen most lie between 28 and 167 meV. One mean stands for them only roughly.", "Electrons, at Γ: the conductivity mass is 0.56, and α uses ⟨√m⟩² = 0.55. Summed over the polar modes, α is 2.49, and with a mean phonon of 77 meV the length √(ħ/2mω) is 9.5 Å. The polaron is bound by 198 meV, and its mass is 0.92.", "Holes, at Γ: the conductivity mass is 14, and α uses ⟨√m⟩² = 9.7. Summed over the polar modes, α is 10.44, and with a mean phonon of 77 meV the length √(ħ/2mω) is 2.3 Å. The polaron is bound by 1110 meV, and its mass is 2200. The polaron's binding and mass count as no value, since so strongly coupled a carrier may well trap itself and hop, which a large polaron's model doesn't describe. Many carriers would lie further from the edge than the band was followed, so the conductivity mass and the polaron's mass are rough.", "Each band within 0.12 eV of an edge is calculated out to 0.4 Å⁻¹ from it, and interpolated smoothly between the calculated directions. The conductivity mass is from the carriers' mean squared speed in those bands, by Boltzmann's weights. Their kT is set to two fifths of the phonons' energy, so that a parabolic band's current would be carried at that energy.", "For the coupling and the range of masses, a band is taken as a parabola in each direction, which understates α and the polaron's mass where it flattens further out. Where it doesn't reach the phonons' energy, the parabola is fitted where it comes nearest to that, and is rough. In the coupling, a split-off band counts by its Boltzmann factor at 300 K, or is left out if it's over 0.04 eV away and flat in some direction. A polaron's mass is the conductivity mass times the factor that Feynman's whole solution gives for the ellipsoid that best fits its band."]}, "run_times": {"this_property": ["r²SCAN DFPT Γ-point phonons, permittivity and Born charges with their ground state (38 atoms, 24 k-points, further k-points of its own for the field's response): 1.8 min on 16 vCPUs (Intel Xeon 6975P-C).", "r²SCAN single point with band energies (38 atoms, 24 k-points, bands at 105 k-points): 36 s on 16 vCPUs (Intel Xeon).", "Together these used 38 vCPU-minutes."]}}